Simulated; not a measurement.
{"formula": "TaPd9In2", "space_group": "P4/mmm", "property": "Bader charges", "method": {"name": "r²SCAN, with Bader's analysis of the density", "program": "our DFT code", "known_error": "In our tests on over 100 crystals, our DFT code's and VASP's mean charges of an element differed by 0.01 e in the median, and by about 0.3 e at most, in perchlorates, where our DFT code's match a calculation with all the electrons."}, "notes": ["Sites are numbered by element in the order of the structure's list, and are given only where an element's atoms differ by 0.05 e or more.", "A Bader charge is not an oxidation state: in a salt it's usually smaller, and in an alloy it also counts how the atoms share the space.", "Our own script averages the atoms' charges, and gives any maximum of the density on a bond between two like atoms of a non-metal or metalloid to those atoms.", "Electrons between the atoms, as in an electride, count as an atom's unless the density has a maximum there.", "The values leave out spin–orbit coupling."], "structure": {"cell": {"a": 3.963, "c": 12.008}, "sites": [["Ta", "1a", 0, 0, 0], ["Pd", "1c", 0.5, 0.5, 0], ["Pd", "2e", 0, 0.5, 0.5], ["Pd", "2h", 0.5, 0.5, 0.3286], ["Pd", "4i", 0, 0.5, 0.1572], ["In", "2g", 0, 0, 0.3351]], "relaxed_in": "r²SCAN", "starting_structure": "a calculated one from the Alexandria database"}, "values": {"mean_charges_e": {"Ta": 1.65, "Pd": -0.36, "In": 0.81}, "charges_of_unlike_sites_e": {"Pd1": -0.44, "Pd2": -0.3, "Pd3": -0.32, "Pd4": -0.4}, "mean_basin_volumes_Å3": {"Ta": 12.8, "Pd": 16.2, "In": 14.8}}, "ground_state": {"method": "r²SCAN", "program": "our DFT code", "energy_above_hull_meV_per_atom": 0, "magnetic_order": "none"}, "run_times": {"this_property": ["Our DFT code, r²SCAN single point with Bader charges (12 atoms, 486 k-points): 47 s on 4 vCPUs (AMD EPYC)."]}}